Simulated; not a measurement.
{"formula": "LaS2", "space_group": "Pnma", "property": "surface energy and band edges", "of": {"face": "(2 0 1)", "termination": "S, with S at 0.32 Å and 2 S at 0.62 Å beneath it as cut"}, "method": {"name": "r²SCAN on a slab, with HSE06 for the band edges that are marked so", "program": "dft", "known_error": "In our tests on ten faces, ionisation energies were on average 0.4 eV off in HSE06 and 0.8 in r²SCAN, and up to 1.1 and 1.7 too low (MgO), and seven faces' affinities 0.3 and 0.4 eV off on average, and up to 0.9 and 1.2; the surface energy is untested."}, "notes": ["The band edges are the crystal's own, and leave out the face's states in the gap.", "The cut isn't flat, but goes round some atoms.", "The cut breaks 16.7 La–S (2.91 to 3.26 Å) bonds per nm², for the two new faces together.", "The slab is bare and stoichiometric. A learned potential (PET-OMat) chose its cut and starting positions, from which r²SCAN relaxed it, with its middle held. A reconstruction may have been missed."], "structure": {"cell": {"a": 8.183, "b": 16.423, "c": 4.165}, "sites": [["La", "8d", 0.13, 0.1117, 0.216], ["S", "4c", 0.0995, 0.25, 0.6592], ["S", "4c", 0.3939, 0.25, 0.143], ["S", "8d", 0.1255, 0.5672, 0.2378]], "relaxed_in": "r²SCAN", "starting_structure": "a measured one from the Crystallography Open Database", "slab": {"atoms": 144, "thickness_A": 17.5, "surface_cell": {"a": 11.68, "b": 16.42, "gamma": 90.0}}}, "values": {"surface_energy_J_per_m2": 0.57, "ionisation_energy_eV": 4.72, "electron_affinity_eV": 3.8, "ionisation_energy_hse06_eV": 5.06, "electron_affinity_hse06_eV": 3.76, "gap_at_face_eV": 0.71, "filled_surface_states_above_valence_top_eV": 0.21, "tensile_surface_stress_averaged_over_directions_N_per_m": 0.4, "outer_atoms_move_out_from_slab_middle_A": {"S": 0.05}}, "ground_state": {"method": "r²SCAN", "program": "dft", "energy_above_hull_meV_per_atom": 0, "magnetic_order": "none"}, "notes_on_the_results": {"notes": ["Another cut of this face gives 0.59 J/m².", "The remaining notes are on the crystal's structure and ground state.", "At its size, the gap in r²SCAN is typically 20 to 40% too narrow, by our tests, and can be under half the real one."]}, "run_times": {"this_property": ["The learned potential PET-OMat, first guess at the structure, which DFT may not use (24 atoms): 11 s on 4 vCPUs (AMD EPYC).", "The learned potential PET-OMat, screening and relaxations of candidate slabs, 3 runs (at most 128 atoms): from 37 s (1 face) to 3.7 min (16 faces) on 16 vCPUs (Intel Xeon), summing to 5.0 min.", "r²SCAN relaxation in a fixed cell, 10 runs (cell with vacuum): from 15 s (24 atoms, 18 k-points, 5 steps) to 2.4 min (144 atoms, 4 k-points, 6 steps) on 16 vCPUs (AMD EPYC), summing to 12 min.", "r²SCAN single point, 16 runs: from 10 s (48 atoms, 4 k-points, cell with vacuum) to 2.3 min (144 atoms, 6 k-points, cell with vacuum) on 16 vCPUs (AMD EPYC), summing to 10 min.", "r²SCAN single point, 2 runs (cell with vacuum): 14 s (24 atoms, 8 k-points) and 23 s (48 atoms, 4 k-points) on 4 vCPUs (AMD EPYC).", "r²SCAN single point with band energies, 5 runs (cell with vacuum): from 68 s (48 atoms, 28 k-points, bands at 26 k-points) to 5.0 min (144 atoms, 6 k-points, bands at 12 k-points) on 16 vCPUs (AMD EPYC), summing to 13 min.", "r²SCAN single point with band energies, 2 runs (24 atoms, bands at 1 k-point): 24 s (30 k-points) and 29 s (32 k-points) on 4 vCPUs (AMD EPYC).", "HSE06 single point with band energies (24 atoms, 30 k-points, bands at 1 k-point): 36 s on 32 vCPUs (AMD EPYC).", "HSE06 single point, 5 runs (cell with vacuum): from 37 s (24 atoms, 8 k-points) to 4.1 min (96 atoms, 2 k-points) on 16 vCPUs (AMD EPYC), summing to 11 min.", "Together these used 14 vCPU-hours.", "These runs were for 5 cuts of its faces together."]}}